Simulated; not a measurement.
{"formula": "AgReCl6", "space_group": "C2/m", "property": "band gap", "method": {"name": "HSE06, without phonons or spin–orbit coupling", "program": "dft", "known_error": "In our one test on a magnet of a 4d or 5d metal HSE06's gap was about 2 eV wider than the measured one, and in 44 magnetic insulators of 3d metals it missed by 0.7 eV on average."}, "notes": ["Whether the gap is direct is judged in the zone of the magnetic cell, which is twice as large as the crystal's primitive cell and folds its bands.", "Spin–orbit coupling, which is left out, may change this gap.", "The remaining notes are on the crystal's structure and ground state.", "The magnetic orders were compared without spin–orbit coupling, which is strong on Re, and can change which is lowest.", "r²SCAN+rVV10 can choose the wrong magnetic order, or give one to a crystal that really has none."], "caution": "The crystal's structure or ground state is in some doubt; see the notes after the results.", "structure": {"cell": {"a": 6.464, "b": 10.262, "c": 6.142, "beta": 107.66}, "sites": [["Ag", "2a", 0, 0, 0], ["Re", "2d", 0, 0.5, 0.5], ["Cl", "4i", 0.2587, 0, 0.7073], ["Cl", "8j", 0.2025, 0.3382, 0.7381]], "relaxed_in": "r²SCAN+rVV10", "starting_structure": "a calculated one from the Alexandria database"}, "values": {"band_gap_eV": 0.95, "gap_type": "indirect", "least_direct_gap_eV": 1.07, "band_gap_with_spin_orbit_eV": null}, "ground_state": {"method": "r²SCAN+rVV10", "program": "dft", "energy_above_hull_meV_per_atom": 27, "band_gap_eV": 0.12, "band_gap_with_spin_orbit_eV": 0.14, "magnetic_order": "antiferromagnetic"}, "notes_on_the_results": {"notes": ["HSE06 with spin–orbit coupling isn't set up here for magnets. The change that the coupling makes in r²SCAN+rVV10 would leave a gap of 0.96 eV, but what it does to this partly filled shell there needn't hold in HSE06.", "The remaining notes are on the crystal's structure and ground state.", "In its magnetic order, a distortion strains the crystal by up to 1.0% and shifts atoms by up to 0.06 Å, which is averaged out in the structure that is given."]}, "run_times": {"this_property": ["HSE06 single point with band energies, 2 runs (16 atoms, 24 k-points, bands at 9 k-points, spin-polarised): 81 s to 2.6 min each on 16 vCPUs (Intel Xeon).", "PBEsol+U single point, 4 runs (16 atoms, 9 k-points, spin-polarised): 10 to 16 s each on 4 vCPUs (Intel Xeon), summing to 48 s.", "PBEsol+U search for the lowest filling of the orbitals (16 atoms, 9 k-points, spin-polarised, light settings): 76 s on 4 vCPUs (Intel Xeon).", "PBEsol+U single point (16 atoms, 9 k-points, spin-polarised): 24 s on 4 vCPUs (Intel Xeon).", "Together these used 74 vCPU-minutes."]}}